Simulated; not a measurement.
{"property": "capture of carriers at a defect's level", "host": "polar orthorhombic HfO₂", "formula": "HfO2", "space_group": "Pca2_1", "defect": "W on a site of Hf", "symbol": "W_Hf", "level": "(+2/+1)", "series": ["Capture at the levels of W_Hf in polar orthorhombic HfO₂", "Capture at the (+2/+1) level of W_Hf in polar orthorhombic HfO₂, alone and with a neighbouring defect", "Capture at the (+2/+1) level of defects on a site of Hf in polar orthorhombic HfO₂", "Capture at the (+2/+1) level of W on a cation's site, in several hosts"], "method": "Every value is calculated by DFT, and not measured, in our plane-wave PAW DFT code. Each is under its method's name: the screened hybrid HSE06; DD-r²SCAN, which is r²SCAN with a share of 1/ε∞ = 0.212 of unscreened exact exchange; the middle-range hybrid HISS; or plain r²SCAN, whose gap is too narrow. The cell has 144 sites, on r²SCAN's lattice, with one mean-value k-point and smooth cutoffs centred on 510 eV (HSE06 and HISS) and 540 eV (DD-r²SCAN and r²SCAN). Each charge's start came from a search of many sites, shapes and spins in r²SCAN and HSE06, on an earlier build. HSE06 relaxed those starts. To find two states that a downhill path joins, one charge's structure is then given the other charge and relaxed. Each method relaxed both states at those spins, and followed each along the line through the minima, with closed shells kept unpolarised. Lower electronic states were searched for at both minima's structures, and not at the other points. The points take a looser SCF tolerance than the default, which moved a test's energy by under 0.2 meV. Where the carrier leaves its orbital on the defect, the difference of the two curves is extended as a straight line. Levels have Kumagai and Oba's correction (Phys. Rev. B 89, 195205), and count from that method's own band edges. The ions beyond the cell are added, as a second vibration that a point charge displaces, to the relaxation energies, Huang–Rhys factors, light, barriers and cross-sections. Cross-sections follow Alkauskas, Yan and Van de Walle (Phys. Rev. B 90, 075202), on each method's anharmonic curves. All take HSE06's electron–phonon coupling with the bands within 26 meV of the edge, uncorrected for the cell's charge, and a point charge's Sommerfeld factor at HSE06's harmonic mean mass. That analysis is by our own code. There is no spin–orbit coupling, dispersion term, vibrational entropy or narrowing of the gap by vibrations.", "lab_check": {"result": "This kind missed most of the marks that were set before it was compared with measurements. Only its levels passed. The figures are HSE06's, mostly for Si, Ge and GaN, and no gate oxide or silicon nitride was checked.", "levels": "Passed in HSE06 and DD-r²SCAN, and missed in the other two. 55 of 57 were found, and missed by 0.13 eV on average (10% of the gap), and by up to 0.67. DD-r²SCAN's missed by 0.13, HISS's by 0.18 and r²SCAN's by 0.28. Differences within a host missed by 0.14 eV, which is 90% of their mean size, though those over 0.2 eV had the right sign in 93% of pairs. The only three in oxides (Ga₂O₃ and ZnO) were all about 0.4 eV too shallow (34 to 71% of their depth). HSE06's gaps of GaN and AlN are 8% too narrow, and the other hybrids' 5 to 16% too wide. Oxides' gaps may be further off.", "relaxation_energies": "Missed. 20 were too large by 0.17 eV on average (53% of the measured mean), as an offset and not a factor, and the other hybrids' were larger still. In GaN about 0.07 eV of that comes from how the measured ones are defined. Changes within a host were good to 28%, and those over 0.1 eV had the right sign in 96% of pairs. Ten phonon energies were 37% too low, largely as they leave out the ions beyond the cell.", "light": "Missed. All 16 energies were too low, by 0.45 eV on average (17%; DD-r²SCAN's missed by 12% and HISS's by 11%) and by up to 1.3 in ZnO, though changes over 0.2 eV within a host all had the right sign. Ten widths in GaN were within 11% on average, but their order was unreliable.", "cross_sections": "Missed badly. 30 of 44 got a value. The 16 that release under three times their relaxation energy were off by a median factor of 10, and by up to 10⁵. The other 14 were off by a median factor of about 6,000, and by up to 10¹⁰ or more, nearly all too low, as were all 7 at attractive centres.", "barriers": "Missed. The cross-sections' own had a value for only 11, which missed by 0.02 eV on average, or as much as their size. Of the 16 classical barriers on the curves, 8 were under 0.1 eV, and the rest were 0.12 to 2.3 eV. So a high barrier or a small cross-section here doesn't show that the real capture is slow."}, "known_error": "A random sample, of 69 levels of 25 defects, was repeated in HSE06 in a cell about twice as large, at one k-point. In gaps over 2 eV the levels moved by 0.3% of the gap on average, the relaxation energies by 1.5% of their mean and the barriers by 5% of theirs. In narrower gaps those were 1.3%, 7% and 27%, the last mostly in a few cases. Cross-sections typically moved under twofold, but at worst by over 10⁵ (in Ge). By the later, fuller set of those repeats, about one in nine distances between the minima, and one in seven Huang–Rhys factors, moved by 10% or more. Searching 26 crossings in all coordinates changed their barriers by about 20% of their mean, and lowered 5 by over 0.1 eV. In a small cell, VASP's HSE06 repeated 172 sums of the two relaxation energies to 0.3% of their mean in the wider gaps, and to 0.5% in the narrower. In one more it ended in another electronic state, and was 55% higher. A barrier that rests on an extended curve is rough. Searching 61 defects again, with three times the random moves, found a lower state at 7 of their 183 stable charges (4%).", "definitions": "Q is the mass-weighted distance along the straight line from the higher charge's minimum (x = 0) to the lower's (x = 1). A charge's relaxation energy is its energy at the other's structure above its own minimum. Its phonon energy is from the cell's curvature along Q about that minimum, and its Huang–Rhys factor counts the phonons in its relaxation. A barrier on the curves is the least classical energy at which the two states meet, with the carrier at its band's edge. Tunnelling or a crossing off the line can make a real activation energy far lower, and a repulsive centre's field adds to it. Marcus's is (released − λ)²/4λ, for the mean relaxation energy λ, where the two are within twofold. A capture is inverted if it releases more than the final charge's relaxation energy. Light's energies are vertical ones, between the level and that band's edge. They're given where they lie in the gap and both charges keep the carrier on the defect, and don't show that it glows. A width is at half height, for a Gaussian. It takes one vibration along the line for all those in the cell, and so is narrower than they would give wherever soft and stiff ones both take part. A cross-section is for direct capture by many phonons alone, into one final structure, and is the coefficient over √(3kT/m), with the density-of-states mass. It leaves out capture through excited or hydrogen-like states, other vibrations, Auger capture and light, so a real one can be far larger. The carrier is taken to be in its band, though many oxides trap holes by themselves. A host's atom between the sites, with an empty site beside it, has sometimes just swung aside by about 1 Å, with its bonds whole. A small v is a vacancy.", "band_gap_eV": {"HSE06": 6.09, "DD-r²SCAN": 6.88, "HISS": 6.97, "r²SCAN": 4.94}, "level_above_valence_band_eV": {"HSE06": 3.0, "DD-r²SCAN": 3.3, "HISS": 3.35, "r²SCAN": 2.39}, "distance_between_the_minima_u½Å": {"HSE06": 2.03, "DD-r²SCAN": 2.06, "HISS": 2.04, "r²SCAN": 1.92}, "longest_move_of_an_atom_Å": {"HSE06": 0.13, "DD-r²SCAN": 0.13, "HISS": 0.14, "r²SCAN": 0.12}, "part_of_each_relaxation_energy_from_ions_beyond_the_cell_eV": 0.29, "states": [{"charge": 2, "net_spin_μB": 0, "structure_in_HSE06": "One W lies on a 7-fold site of Hf, with 7 O at 1.81 to 2.17 Å.", "relaxation_energy_eV": {"HSE06": 0.97, "DD-r²SCAN": 1.01, "HISS": 1.05, "r²SCAN": 0.89}, "phonon_energy_meV": {"HSE06": 38, "DD-r²SCAN": 39, "HISS": 40, "r²SCAN": 38}, "Huang_Rhys_factor": {"HSE06": 21.0, "DD-r²SCAN": 22.0, "HISS": 22.0, "r²SCAN": 19.0}}, {"charge": 1, "net_spin_μB": 1, "structure_in_HSE06": "One W lies on a 7-fold site of Hf, with 7 O at 1.93 to 2.19 Å.", "relaxation_energy_eV": {"HSE06": 0.98, "DD-r²SCAN": 1.02, "HISS": 1.07, "r²SCAN": 0.89}, "phonon_energy_meV": {"HSE06": 37, "DD-r²SCAN": 38, "HISS": 39, "r²SCAN": 37}, "Huang_Rhys_factor": {"HSE06": 22.0, "DD-r²SCAN": 23.0, "HISS": 23.0, "r²SCAN": 20.0}}], "electron_capture": {"reaction": "W_Hf(+2) + e⁻ → W_Hf(+1)", "centre": "attractive", "energy_released_eV": {"HSE06": 3.09, "DD-r²SCAN": 3.57, "HISS": 3.62, "r²SCAN": 2.55}, "barrier_rests_on_an_extended_curve_in": "HSE06, DD-r²SCAN and HISS", "Marcus's_barrier_eV": {"HSE06": 1.15, "DD-r²SCAN": 1.62, "HISS": 1.54, "r²SCAN": 0.77}, "emitted_light_eV": {"HSE06": 2.11, "DD-r²SCAN": 2.55, "HISS": 2.55, "r²SCAN": 1.66}, "its_width_at_0_K_eV": {"HSE06": 0.52, "DD-r²SCAN": 0.52, "HISS": 0.55, "r²SCAN": 0.49}, "absorbed_light_that_frees_the_carrier_eV": {"HSE06": 4.06, "DD-r²SCAN": 4.58, "HISS": 4.68, "r²SCAN": 3.44}, "doubts_on_the_cross_section": "In HSE06 the capture releases over three times its relaxation energy, where one vibration gives far too little, and other routes usually take over. An attractive centre often captures much faster through its hydrogen-like states.", "direct_multiphonon_cross_section_at_300_K_cm²": {"HSE06": 2.2e-24, "DD-r²SCAN": "under 1e-24", "HISS": "under 1e-24", "r²SCAN": 1.9e-21}, "in_HSE06": {"coupling_eV_per_u½Å": 0.012, "coupling_taken_at": "W_Hf(+1)", "Sommerfeld_factor_at_300_K": 20.0, "coefficient_at_300_K_cm³_per_s": 1.9e-17, "cross_section_cm²": {"150 K": "under 1e-24", "450 K": 3.6e-23}, "its_activation_energy_near_300_K_eV": 0.14}}, "hole_capture": {"reaction": "W_Hf(+1) + h⁺ → W_Hf(+2)", "centre": "repulsive", "energy_released_eV": {"HSE06": 3.0, "DD-r²SCAN": 3.3, "HISS": 3.35, "r²SCAN": 2.39}, "Marcus's_barrier_eV": {"HSE06": 1.05, "DD-r²SCAN": 1.29, "HISS": 1.22, "r²SCAN": 0.63}, "emitted_light_eV": {"HSE06": 2.03, "DD-r²SCAN": 2.29, "HISS": 2.29, "r²SCAN": 1.5}, "its_width_at_0_K_eV": {"HSE06": 0.51, "DD-r²SCAN": 0.52, "HISS": 0.53, "r²SCAN": 0.5}, "absorbed_light_that_frees_the_carrier_eV": {"HSE06": 3.98, "DD-r²SCAN": 4.32, "HISS": 4.42, "r²SCAN": 3.28}, "doubts_on_the_cross_section": "In HSE06 the capture releases over three times its relaxation energy, where one vibration gives far too little, and other routes usually take over.", "direct_multiphonon_cross_section_at_300_K_cm²": {"HSE06": "under 1e-24", "DD-r²SCAN": "under 1e-24", "HISS": "under 1e-24", "r²SCAN": 1.4e-23}, "in_HSE06": {"coupling_eV_per_u½Å": 0.009, "coupling_taken_at": "W_Hf(+2)", "Sommerfeld_factor_at_300_K": 0.0097}}, "agreement_between_methods": {"the_level_lies": {"in the gap's lower half": "HSE06, DD-r²SCAN, HISS and r²SCAN"}, "the_lower_barrier_on_the_curves_is": {"the hole's": "HSE06, DD-r²SCAN, HISS and r²SCAN"}, "the_electron's_capture_is": {"inverted": "HSE06, DD-r²SCAN, HISS and r²SCAN"}, "the_hole's_capture_is": {"inverted": "HSE06, DD-r²SCAN, HISS and r²SCAN"}, "range_of_λ_among_the_hybrids_as_percent_of_its_mean": 9}, "atoms_in_HSE06": {"orbital_that_takes_the_carrier": "By Löwdin's projections at x = 0.5 and one k-point, which can make like atoms differ, it has 67% on W1 (mostly d) and 9% on O1 (mostly p), and 1% on the half of the atoms that is furthest from the defect.", "bonds_and_near_distances_that_change_most_Å_from_+2_to_+1": ["Hf1–O1 2.366 → 2.214", "Hf3–O3 2.436 → 2.293", "O1–Hf2 2.353 → 2.224", "O1–W1 1.812 → 1.930", "O3–W1 1.952 → 2.058", "O2–W1 1.939 → 2.006"], "columns": "atom | place at x = 0, in Å from the defect's middle | move to x = 1, in Å | moments at x = 0 and 1, in μB | Bader charges likewise", "nearest_atoms": ["W1 | 0.00 0.00 0.00 | 0.02 0.02 0.01 | 0.00 0.76 | 3.24 2.90", "O1 | -0.80 1.50 -0.62 | -0.07 0.08 -0.08 | 0.00 0.05 | -1.18 -1.29", "O3 | -1.25 -0.91 1.19 | -0.09 0.01 0.06 | 0.00 0.03 | -1.30 -1.34", "O7 | 1.23 -1.30 1.22 | -0.03 -0.04 0.02 | 0.00 0.02 | -1.36 -1.36", "Hf1 | -0.32 2.73 -2.58 | -0.02 -0.03 0.05 | 0.00 0.01 | 2.78 2.79", "Hf2 | -2.70 2.71 0.06 | 0.04 -0.03 -0.03 | 0.00 0.01 | 2.79 2.79", "Hf3 | -3.00 0.06 2.58 | 0.02 -0.03 -0.03 | 0.00 0.01 | 2.79 2.78"]}, "curves_in_HSE06": {"columns": "x | Q in u½Å | the cell's energy in eV above its own minimum, of W_Hf(+2) | of W_Hf(+1). Brackets mark a point that the curve leaves out, as one charge's electrons are changing their state there or before it, and a dash one that wasn't obtained.", "points": ["-1.76 | -3.58 | 2.624 | –", "-1.32 | -2.69 | 1.419 | (3.814)", "-0.89 | -1.81 | 0.616 | 2.487", "-0.45 | -0.91 | 0.149 | 1.440", "0.00 | 0.00 | 0.000 | 0.689", "0.25 | 0.51 | 0.044 | 0.389", "0.50 | 1.02 | 0.173 | 0.173", "0.75 | 1.53 | 0.384 | 0.043", "1.00 | 2.03 | 0.675 | 0.000", "1.45 | 2.95 | 1.392 | 0.140", "1.93 | 3.92 | 2.434 | 0.604", "2.41 | 4.90 | 3.775 | 1.409", "2.90 | 5.90 | 5.479 | 2.615"]}, "host_crystal": {"primitive_cell_Å": ["0.0000 5.0301 0.0000", "0.0000 0.0000 5.0588", "5.2461 0.0000 0.0000"], "supercell_matrix": [[-2, 1, -1], [1, -2, -1], [-1, -2, 1]], "nearest_image_Å": 12.4, "means_over_directions_in_r²SCAN": {"optical_permittivity": 4.71, "static_permittivity": 21.6, "mean_longitudinal_optical_phonon_meV": 81}, "masses_of_one_band_and_valley_in_HSE06": {"electron": {"density_of_states": 1.9, "harmonic_mean": 1.8}, "hole": {"density_of_states": 3.5, "harmonic_mean": 1.9}}}, "run_times": ["HSE06 relaxation and search for lower electronic states in our DFT code, 3 runs (144 atoms): 32 to 58 s each on one H100.", "HSE06 in our DFT code: both charges' relaxations, the points of both curves, and the searches for lower electronic states (144 atoms): 272 s on one H100.", "HSE06 relaxation of the perfect supercell, and band edges in the primitive cell, in our DFT code (144 atoms): 20 s on one H200.", "HSE06 electron–phonon couplings with the band edges in our DFT code (144 atoms): 222 s on one H100.", "DD-r²SCAN in our DFT code: both charges' relaxations, the points of both curves, and the searches for lower electronic states (144 atoms): 407 s on one H100.", "DD-r²SCAN relaxation of the perfect supercell, and band edges in the primitive cell, in our DFT code (144 atoms): 23 s on one H200.", "HISS in our DFT code: both charges' relaxations, the points of both curves, and the searches for lower electronic states (144 atoms): 347 s on one H100.", "HISS relaxation of the perfect supercell, and band edges in the primitive cell, in our DFT code (144 atoms): 46 s on one H200.", "r²SCAN in our DFT code: both charges' relaxations, the points of both curves, and the searches for lower electronic states (144 atoms): 1,205 s on 32 vCPUs (AMD EPYC 9755).", "r²SCAN relaxation of the perfect supercell, and band edges in the primitive cell, in our DFT code (144 atoms): 34 s on 32 vCPUs (AMD EPYC)."]}